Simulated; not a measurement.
{"formula": "HfGa3", "space_group": "I4/mmm", "property": "core-level shift in X-ray photoemission", "of": {"line": "Ga 2p", "reference": "gallium, in space group 64"}, "method": {"name": "r²SCAN without spin–orbit coupling, with a core electron lifted to the Fermi level on one atom in a supercell of 36 atoms, and the valence electrons relaxed (ΔSCF). Our own script subtracts the reference crystal's result", "program": "VASP 6.6.1", "known_error": "In our tests on 43 lines of metals it missed the measured shifts by 0.3 eV on average, and Pd's and Pt's in intermetallics were about 0.6 too high."}, "notes": ["The sites of Ga are numbered as the structure lists them, and a value without a site is the mean over its atoms.", "A positive shift is a higher binding energy than the reference's. The initial-state part is from the level's depth in the ground state, and the screening part is positive where the hole is screened less well than in the reference. Satellites, vibrations and surfaces are left out.", "The level's depth is from the crystal's own cell, and the screening part from two runs of the supercell with the same settings, with the hole and without. There the hole's atom is a species of its own, and the others may have softer PAW files.", "The reference was calculated at its measured structure."], "values": {"binding_energy_from_the_fermi_level_eV": 1116.23, "binding_energy_shift_eV": -0.17, "initial_state_part_eV": -0.28, "screening_part_eV": 0.11, "binding_energy_from_the_fermi_level_by_site_eV": {"Ga1": 1116.21, "Ga2": 1116.24}, "binding_energy_shift_by_site_eV": {"Ga1": -0.19, "Ga2": -0.16}, "initial_state_part_by_site_eV": {"Ga1": -0.28, "Ga2": -0.28}, "screening_part_by_site_eV": {"Ga1": 0.1, "Ga2": 0.12}, "counted_from": "the Fermi level", "reference_counted_from": "the Fermi level"}, "structure": {"cell": {"a": 3.858, "c": 9.023}, "sites": [["Hf", "2a", 0, 0, 0], ["Ga", "2b", 0, 0, 0.5], ["Ga", "4d", 0, 0.5, 0.25]], "relaxed_in": "r²SCAN", "starting_structure": "a measured one from the Crystallography Open Database"}, "ground_state": {"method": "r²SCAN", "program": "our DFT code", "energy_above_hull_meV_per_atom": 0, "magnetic_order": "none"}, "run_times": {"this_property": ["VASP, r²SCAN ground state with its core levels, 2 runs (4 atoms): 83 s (3,200 k-points) and 2.0 min (2,700 k-points) on 16 vCPUs (AMD EPYC).", "VASP, r²SCAN ΔSCF core-level binding energy from a ground state and a core-hole run, 3 runs: from 2.7 min (32 atoms, 36 k-points) to 3.2 min (36 atoms, 45 k-points) on 16 vCPUs (AMD EPYC), summing to 8.9 min.", "Together these used 3.3 vCPU-hours.", "Its runs, timed or not, include those on its reference."]}}